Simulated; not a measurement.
{"formula": "Bi2Mo3O12", "space_group": "P2_1/c", "property": "point defect", "of": {"defect": "Bi on Mo's site", "site": ["Mo", "4e", 0.0435, 0.6139, 0.4191]}, "method": {"name": "r²SCAN supercell at one k-point, searched from several starting structures in PBEsol, relaxed in VASP, given its energies by single points in our DFT code, corrected for its size, and set against HSE06's band edges", "program": "VASP 6.6.1 for the supercells' structures, with our DFT code for their energies, our DFT code for the band edges and the permittivity, and pydefect 0.10.1 for the correction", "known_error": "This sort of defect wasn't checked systematically, but donors' levels deeper than 0.1 eV were 0.4 eV from measured ones on average, and anion vacancies' 0.6 eV, and localised holes were up to 0.8 eV too deep; formation energies were 0.5 eV off for Schottky and Frenkel pairs, nearly all in halides, and a like calculation of neutral oxygen vacancies was 0.8 eV off. All those tests but the oxygen vacancies' had VASP's energies for the supercells, and not our DFT code's. The cells weren't relaxed again in our DFT code, which would usually change the energies only slightly. A capture's relaxation and emission peak are more sensitive to that."}, "notes": ["O₂ is taken as no richer than at 1000 K and 1 bar, and all else is at 0 K.", "Its structure at a charge of +1 isn't described here, and may differ by bonds that are broken or made. Only the nearest neighbours are listed, so longer bonds may be left out. In such a compound of Bi and Mo, HSE06's gap may be too wide as well as too narrow, and the levels' depths err with it. The edges' error also passes into the formation energies of charged states, and of those with a shallow or localised carrier.", "The remaining notes are on the crystal's structure and ground state.", "With spin–orbit coupling a gap in r²SCAN is usually too narrow, so it needn't be nearer the real one than the gap without."], "caution": "Some of these results are doubtful; see the notes after them.", "structure": {"cell": {"a": 7.709, "b": 11.463, "c": 11.951, "beta": 114.61}, "sites": [["Bi", "4e", 0.09, 0.1294, 0.4181], ["Bi", "4e", 0.2634, 0.6329, 0.7562], ["Mo", "4e", 0.0435, 0.6139, 0.4191], ["Mo", "4e", 0.2601, 0.1321, 0.8006], ["Mo", "4e", 0.4241, 0.6501, 0.1073], ["O", "4e", 0.0444, 0.2087, 0.8007], ["O", "4e", 0.0606, 0.0542, 0.2394], ["O", "4e", 0.1276, 0.2108, 0.0783], ["O", "4e", 0.1345, 0.5493, 0.5777], ["O", "4e", 0.1564, 0.0584, 0.6603], ["O", "4e", 0.2219, 0.6962, 0.1489], ["O", "4e", 0.2319, 0.7043, 0.4328], ["O", "4e", 0.2962, 0.5606, 0.9791], ["O", "4e", 0.3035, 0.0289, 0.9111], ["O", "4e", 0.3754, 0.2069, 0.4284], ["O", "4e", 0.4568, 0.0503, 0.2799], ["O", "4e", 0.4881, 0.185, 0.7973]], "relaxed_in": "r²SCAN", "starting_structure": "a calculated one from the Materials Project"}, "values": {"host_band_gap_eV": 3.68, "stable_charges": null, "transition_levels": [{"charges": "+2/+1", "above_valence_band_eV": null, "below_conduction_band_eV": null}, {"charges": "+1/0", "above_valence_band_eV": null, "below_conduction_band_eV": null}, {"charges": "0/-1", "above_valence_band_eV": 0.88, "below_conduction_band_eV": 2.81, "kind": "hole localised at the defect"}], "formation_energy_with_fermi_level_at_valence_band_top_eV": {"+2": 3.3, "+1": null, "0": 4.25, "-1": 5.12}, "formation_energy_with_fermi_level_in_mid_gap_eV": 3.28, "growth_for_these_energies": {"favours_the_defect": "most", "chemical_potentials_from_elements_at_0_K_eV": {"Bi": -2.1, "Mo": -5.02}, "in_equilibrium_with": ["O₂ gas at 1000 K and 1 bar", "solid Bi₂Mo₂O₉ from the Materials Project"]}, "opposite_growth": {"chemical_potentials_from_elements_at_0_K_eV": {"Bi": -1.36, "Mo": -3.55}, "in_equilibrium_with": ["solid Bi₂Mo₂O₉ from the Materials Project", "solid Mo₄O₁₁ from OQMD"], "adds_to_formation_energy_eV": 0.74}, "unpaired_electrons": {"+2": 1, "+1": 0, "0": 1, "-1": 0}, "capture_of_a_carrier": {"charge_before": 0, "captures": "electron", "zero_phonon_line_eV": 2.81, "relaxation_energy_eV": 0.98, "mean_phonon_energy_meV": 47, "huang_rhys_factor": 20.8, "classical_barrier_to_nonradiative_capture_eV": 0.85, "emission_peak_if_radiative_eV": 1.82, "emission_width_at_300_K_eV": 0.6}}, "ground_state": {"method": "r²SCAN", "program": "our DFT code", "energy_above_hull_meV_per_atom": 0, "magnetic_order": "none"}, "notes_on_the_results": {"notes": ["Charges from +3 to −1 were calculated, in a supercell of 136 atoms whose images lie 12.0 Å apart. There, at one mean-value k-point, away from Γ, VASP relaxed 15 defect structures with PBEsol, and then, with r²SCAN, the best at each charge that the defect held. A relaxation stops, often at its first step in the second functional, once it is predicted to gain under 4 meV more in the first or 8 meV in the second, and that gain is counted. One that runs out of steps may have up to 50 meV left. The size correction (after Kumagai and Oba) uses a static permittivity of 18 to 37 by axis. Of three sites it is on the one that is lowest at a charge of −1, by 0.11 and 0.15 eV in PBEsol. Its other charges were started only there, and on another site its levels may differ.", "Aligned by the mean electrostatic potential, HSE06's valence-band top lies 0.47 eV below r²SCAN's, and its conduction-band bottom 0.30 eV above r²SCAN's, whose gap is 2.91 eV with the supercell's settings. These values leave out spin–orbit coupling, which narrows the ground state's gap by 0.17 eV. Unless it is said below, a deep level stays put while those edges move, so its depth changes by that edge's shift.", "The formation energies and levels are from single points in our DFT code with r²SCAN, at the same k-point, on the structures that VASP relaxed: the perfect cell's and the defect's at charges of +2, +1, 0 and −1, and also as the trapped hole distorts it. The elements' energies are our DFT code's too, as the chemical potentials are. The structures, the spins, the orbitals that decide which states count and the relaxation that follows a capture are VASP's. So are r²SCAN's own gap and band edges above, and the energy by which the perfect crystal traps a carrier, which therefore compares only roughly with the energies here.", "The charges' crossing (+2/−1) lies 0.61 eV above the valence-band top. At the level (0/−1) the hole is localised on a single O (one with 2 Bi and 1 Mo neighbours). Its energy is taken from the orbital that it empties, in the distorted cell with that orbital filled, since r²SCAN would spread it out, and moves with the valence-band top from r²SCAN to HSE06.", "At a charge of −1, it has 5 O at 2.04 to 2.49 Å, where Mo had 5 O at 1.73 to 2.33 Å. At a charge of +2, with one unpaired electron and 87% of the atoms' spin on two O, it has 6 O at 1.98 to 2.30 Å, where Mo had 5 O at 1.73 to 2.33 Å, and lies 0.8 Å off the site, and one O atom has moved 1.4 Å off its site. At a charge of 0 the defect has the localised hole. 80% of its orbital is on one O. The O's 2 bonds to Bi, of 2.04 to 2.47 Å, lengthen by between 0.07 and 0.31 Å, and its bond to Mo, of 2.30 Å, lengthens by 0.10 Å.", "At a charge of 0 the defect can capture an electron from the conduction-band bottom, which frees 2.81 eV. The atoms then move, by 5.6 amu^½ Å in mass-weighted distance, and give 0.98 eV to phonons, so the emission peaks at 1.82 eV. Of that relaxation, 0.25 eV is the correction for the cell's size, mostly for the ions' polarisation beyond it. The motion and its forces are only those within the cell. By the forces that set off that motion, the phonons' mean energy is 47 meV, and so the Huang–Rhys factor is 21. That makes the band 0.51 eV wide at half its height in the cold, and 0.60 eV at 300 K. The two states' parabolas cross 0.85 eV up, which is the classical barrier to capture without light. Any error in HSE06's gap passes into these energies. Stiff modes rule the phonons' mean energy, so the Huang–Rhys factor is a lower bound. The electron is taken from its band's edge, though by this method it first traps itself in this crystal, by 0.56 eV, which would lower the zero-phonon line by as much. In our tests in GaN, this method's emission peaks were 0.15 to 0.9 eV too low.", "The closed shell at a charge of +1 came out unstable beside a stable open one, from whose structure it wasn't started. So a lower form or spin of it may have been missed, and its energy and levels aren't settled. A separate search, for the crystal's doping limits, found this defect lower, with a formation energy at the valence-band top of 7.08 eV at a charge of −2 and 8.88 eV at −3 (for a charged state, that is VASP's energy plus the two codes' difference in this study), though perhaps on another site. So a stable charge or a level may be missing or wrong here. Whether the perfect crystal traps a hole as deeply isn't known.", "These numbers aren't settled, and are only for information. The charges that came out stable are +2, 0 and −1. With the Fermi level at the valence-band top, the formation energy came out at 3.92 eV at a charge of +1. Counted from the valence-band top, the runs put the level (+2/0) at 0.47 eV.", "Another form of this crystal is 1 meV per atom lower, so this one may be unstable to a distortion that this supercell can't hold.", "The remaining notes are on the crystal's structure and ground state.", "The ground state's band edges weren't searched for again with spin–orbit coupling, so its gap with that may be too wide.", "Without spin–orbit coupling, a wide gap in r²SCAN of an oxide of Bi is typically within about 10% of the measured edge of absorption."]}, "run_times": {"this_property": ["Our DFT code, r²SCAN single point (68 atoms, 12 k-points): 19 s on 16 vCPUs (AMD EPYC).", "Our DFT code, r²SCAN single point, 6 runs (136 atoms, 1 k-point): from 36 s to 3.7 min (spin-polarised, charged cell) on 4 vCPUs (Intel Xeon), summing to 14 min.", "Our DFT code, HSE06 single point with band energies (68 atoms, 6 k-points, bands at 3 k-points): 7.0 min on 32 vCPUs (AMD EPYC).", "Our DFT code, r²SCAN single point with band energies (68 atoms, 24 k-points, bands at 4 k-points): 31 s on 16 vCPUs (AMD EPYC).", "Our DFT code, r²SCAN single point with band energies (68 atoms, 24 k-points, bands at 12 k-points): 2.9 min on 4 vCPUs (Intel Xeon).", "Our DFT code, r²SCAN DFPT Γ-point phonons, permittivity and Born charges with their ground state (68 atoms, 20 k-points, further k-points of its own for the field's response): 13 min on 16 vCPUs (AMD EPYC).", "pydefect, finite-size charge corrections, 24 runs: 2 to 15 s each on 4 vCPUs (AMD EPYC), summing to 1.8 min.", "Its runs, timed or not, include those on the perfect crystal, and any on an element, but not those behind its hull of competing phases."]}}